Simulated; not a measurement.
{"formula": "Mn2TaAl", "space_group": "P4/mmm", "property": "relaxed structure and formation energy", "method": {"name": "r²SCAN", "program": "dft", "known_error": "On magnetic metals in our tests, it missed measured formation enthalpies by 0.08 eV per atom and volumes by 2% on average. Its competing phases and elements may have used any of our builds. Put on one zero, their energies agreed within 0.13 meV per atom in nine of ten, but about one magnetic run in fifty ended in another state."}, "notes": ["A learned potential took the relaxation's first steps, and DFT finished it. No distortion of lower symmetry was looked for, except any that an order of spins or orbitals brings, so the crystal may be unstable against one.", "The values with spin–orbit coupling rest on a further run, with no atom moved and the spins started along c. All the others leave it out.", "The hull is built from a list of measured and predicted phases of these elements, in the same method. Most of those were relaxed by a learned potential and then loosely by DFT, which in a few left the potential's cell as it was.", "In our tests the cohesive energies of 22 transition metals missed by 0.4 eV per atom on average, and a compound carries its elements' errors in proportion.", "The states at the Fermi level are averaged over about 0.1 eV.", "The magnetic orders were compared without spin–orbit coupling, which is strong on Ta, and can change which is lowest.", "r²SCAN can give a metal moments that are too large, or that the real one lacks, and can choose the wrong order."], "structure": {"cell": {"a": 4.279, "c": 3.165}, "sites": [["Mn", "2e", 0, 0.5, 0.5], ["Ta", "1a", 0, 0, 0], ["Al", "1c", 0.5, 0.5, 0]], "relaxed_in": "r²SCAN", "before_relaxation": {"source": "a calculated one from the Open Quantum Materials Database", "space_group": "P4/mmm", "cell": {"a": 4.169, "c": 3.094}, "sites": [["Mn", "2e", 0, 0.5, 0.5], ["Ta", "1a", 0, 0, 0], ["Al", "1c", 0.5, 0.5, 0]]}}, "values": {"formation_energy_eV_per_atom": -0.181, "energy_above_hull_meV_per_atom": 60, "cohesive_energy_eV_per_atom": 4.68, "band_gap_eV": 0.0, "states_at_fermi_level_per_eV_per_atom": 0.44, "unenhanced_sommerfeld_coefficient_mJ_per_K2_per_mol_of_atoms": 1.03, "density_g_per_cm3": 9.11, "volume_Å3_per_atom": 14.49, "magnetic_order": "ferrimagnetic", "kind_of_order_is_decided_in_this_method": true, "net_moment_μB_per_formula_unit": 4.15, "formation_energy_with_spin_orbit_eV_per_atom": -0.185, "band_gap_with_spin_orbit_eV": 0.0, "states_at_fermi_level_with_spin_orbit_per_eV_per_atom": 0.47, "dimensions_of_bonding": 3, "is_polar": false, "nearest_neighbours_Å": {"Mn–Al": 2.66, "Mn–Ta": 2.66}, "neighbours": {"Mn": "4 Ta at 2.66 Å, 4 Al at 2.66 Å and 4 Mn at 3.03 Å", "Ta": "8 Mn at 2.66 Å, 4 Al at 3.03 Å and 2 Ta at 3.16 Å", "Al": "8 Mn at 2.66 Å and 4 Ta at 3.03 Å"}, "shortest_distances_of_other_pairs_Å": {"Al–Al": 3.16}, "lowest_mixture_of_other_formulas": [{"formula": "Ta2Mn3Al", "space_group": "P6_3/mmc", "share_of_atoms": 0.75, "formation_energy_eV_per_atom": -0.214, "structure_is_by_analogy": true}, {"formula": "MnAl", "space_group": "P4/mmm", "share_of_atoms": 0.25, "formation_energy_eV_per_atom": -0.324, "structure_is_from": "the Materials Project"}], "energy_above_that_mixture_meV_per_atom": 60}, "notes_on_the_results": {"notes": ["The formation energy is relative to antiferromagnetic δ-Mn (lower in r²SCAN than its usual form), bcc Ta and fcc Al.", "Another structure of this formula, one from the Materials Project in space group Fm-3m, lies 35 meV per atom below the crystal. That structure has a formation energy of −0.216 eV per atom and 14.6 Å³ per atom, and is listed with 4 atoms in its primitive cell. On its own mesh of k-points, that structure's gap is zero in r²SCAN."]}, "run_times": {"relaxation_and_ground_state": ["The learned potential PET-OMat, first guess at the structure, which DFT may not use (4 atoms): 7 s on 4 vCPUs (Intel Xeon).", "r²SCAN single point, 9 runs (spin-polarised): from 12 s (4 atoms, 700 k-points, light settings) to 29 s (4 atoms, 1,024 k-points, light settings) on 4 vCPUs, summing to 2.8 min.", "r²SCAN relaxation, 2 runs (4 atoms, spin-polarised): 24 s (686 k-points, 12 steps) and 24 s (588 k-points, 6 steps) on 4 vCPUs.", "r²SCAN relaxation, 8 runs (spin-polarised): from 10 s (8 atoms, 384 k-points, 6 steps) to 26 s (8 atoms, 1,944 k-points, 5 steps) on 16 vCPUs, summing to 1.9 min.", "r²SCAN single point, 22 runs: from 7 s (4 atoms, 768 k-points, spin-polarised, light settings) to 55 s (16 atoms, 192 k-points, spin-polarised, light settings) on 4 vCPUs, summing to 7.5 min.", "r²SCAN single point, 2 runs (spin-polarised): 17 s (16 atoms, 972 k-points) and 19 s (8 atoms, 1,944 k-points) on 16 vCPUs (AMD EPYC).", "r²SCAN single point with band energies (4 atoms, 3,630 k-points, bands at 333 k-points, spin-polarised): 12 s on 16 vCPUs (AMD EPYC).", "r²SCAN single point with density of states (4 atoms, 2,662 k-points, spin-polarised): 20 s on 16 vCPUs (Intel Xeon).", "r²SCAN+SOC single point with density of states (4 atoms, 2,662 k-points): 23 s on 16 vCPUs (AMD EPYC).", "Together these used 1.7 vCPU-hours."]}}